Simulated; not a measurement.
{"formula": "Y3Cu2Au4", "space_group": "C2/m", "property": "orbital make-up of the electronic states", "method": {"name": "r²SCAN, with Löwdin's projections of the states", "program": "our DFT code", "known_error": "In our tests on 61 crystals, our DFT code and VASP agreed within 0.05 eV on a centre and 1 point on a share nine times in ten, but another choice of orbitals often changes a share by 10 to 60% of itself, and typically moves a centre by 0.1 eV, or by 0.3 for an early metal's d and 0.7 for a metal's p."}, "notes": ["Our DFT code projects the states on free atoms' orbitals, made orthogonal by Löwdin's method, and our own script averages over energy, so counts and shares are approximate.", "A shell's centre is the mean energy of the middle 80% of its filled states, over all its element's atoms, and its marks are the means around their 10% and 90% points. Its count includes its share of the bonds, so a formally empty shell has one too.", "Energies are from the Fermi level, and states are counted down to −12 eV, or −17 for Y 4d. A shell may have gaps between its marks, so its centre is a mean and needn't be a level. Weight in a distant band can pull a mark far out, and the centre too.", "Densities of states are of both spins, and are converged to about 5%, except beside narrow peaks and in dips. Those at the Fermi level are averaged over about 0.1 eV, so beside a steep edge they take in its tail.", "The rest of the states lies in shells that aren't named, such as most elements' outer s, or in no orbital, as between the atoms. Most metals' empty p shells aren't projected on, so their neighbours' counts and shares take in part of that weight.", "The d shell of Y is wide enough to take in part of the neighbours' states, so its weight in the filled states and at the Fermi level can be too high.", "These states are calculated without spin–orbit coupling, which would split Au 5d."], "structure": {"cell": {"a": 10.571, "b": 4.47, "c": 8.6, "beta": 114.53}, "sites": [["Y", "2a", 0, 0, 0], ["Y", "4i", 0.3332, 0, 0.3342], ["Cu", "4i", 0.3906, 0, 0.7178], ["Au", "4i", 0.0605, 0, 0.3845], ["Au", "4i", 0.2857, 0, 0.9337]], "relaxed_in": "r²SCAN", "starting_structure": "a calculated one from the Alexandria database"}, "values": {"filled_shells": {"Y 4d": {"electrons_per_atom": 2.1, "centre_eV": -2.71, "lower_mark_eV": -6.0, "upper_mark_eV": -0.2}, "Cu 3d": {"electrons_per_atom": 9.8, "centre_eV": -2.75, "lower_mark_eV": -4.3, "upper_mark_eV": -2.1}, "Au 5d": {"electrons_per_atom": 9.6, "centre_eV": -5.03, "lower_mark_eV": -6.1, "upper_mark_eV": -3.5}}, "states_at_the_fermi_level_per_eV_per_atom": 0.55, "mean_states_per_eV_per_atom_in_ranges_from_the_fermi_level": {"−1.5 to 0 eV": 0.42, "−0.3 to 0 eV": 0.61, "0 to 0.3 eV": 0.58, "0 to 1.5 eV": 0.65}, "shares_at_the_fermi_level_percent": {"Y 4d": 54, "Au 5d": 5, "Cu 3d": 3, "the rest": 38}, "states_at_the_fermi_level_per_eV_per_atom_of_its_element": {"Y 4d": 0.9, "Cu 3d": 0.077, "Au 5d": 0.06}}, "ground_state": {"method": "r²SCAN", "program": "our DFT code", "energy_above_hull_meV_per_atom": 56, "magnetic_order": "none"}, "notes_on_the_results": {"notes": ["Within 1.5 eV of the Fermi level the density of states, per eV and atom and averaged over about 0.1 eV, is highest (0.85) at +1.20 eV. Within 1.5 eV of the Fermi level it is lowest (0.30) at −1.35 eV."]}, "run_times": {"this_property": ["Our DFT code, r²SCAN single point with density of states (9 atoms, 9×9×9 k-mesh, 17×17×17 k-mesh for the density of states): 2.5 min on 16 vCPUs (Intel Xeon)."]}}